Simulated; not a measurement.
{"formula": "Y3WB7", "space_group": "Cmcm", "property": "vacancy", "of": {"defect": "W vacancy", "charge": 0}, "method": {"name": "r²SCAN supercell, relaxed in a fixed cell", "program": "dft", "known_error": "In 25 pure metals the vacancy's energy was 0.3 eV from the measured one on average and up to 1.1 eV off; no alloy or metallic compound was checked, and of magnetic compounds only two oxides, whose O vacancies were 0.3 and 0.9 eV too high."}, "notes": ["It is in a supercell of 66 atoms that repeats every 9.5 Å.", "In the compound the chemical potential of W is at most its element's, and wherever it is lower, the vacancy costs less by as much.", "The values leave out spin–orbit coupling."], "caution": "Some of these results are doubtful; see the notes after them.", "structure": {"cell": {"a": 3.468, "b": 15.999, "c": 9.483}, "sites": [["Y", "4c", 0, 0.2436, 0.25], ["Y", "8f", 0, 0.1066, 0.5602], ["W", "4c", 0, 0.0536, 0.25], ["B", "4c", 0, 0.4563, 0.25], ["B", "8f", 0, 0.2724, 0.5337], ["B", "8f", 0, 0.3655, 0.6473], ["B", "8f", 0, 0.4802, 0.5924]], "relaxed_in": "r²SCAN", "starting_structure": "a measured one from the Crystallography Open Database"}, "values": {"formation_energy_with_its_atom_put_in_its_element_eV": 4.14, "the_same_with_no_atom_moved_eV": 5.01, "element_as": "bcc W (space group Im-3m)", "change_of_net_moment_muB": null}, "ground_state": {"method": "r²SCAN", "program": "dft", "energy_above_hull_meV_per_atom": 0, "magnetic_order": "none"}, "notes_on_the_results": {"notes": ["Relaxing moves the nearest atoms: 10 B by under 0.01 Å on average.", "A learned potential (PET-OMat) gave DFT its first guess, and found no other low minimum by pushing the atoms around this vacancy.", "It came out with a moment of 1.3 μB, which isn't settled, since r²SCAN gives false moments to some non-magnetic metals."]}, "run_times": {"this_property": ["The learned potential PET-OMat, relaxations of a supercell with a vacancy (65 atoms, 1 defect position): 36 s on 16 vCPUs (AMD EPYC).", "r²SCAN relaxation in a fixed cell, 3 runs (3×3×3 k-mesh): from 31 s (65 atoms, 7 steps) to 60 s (65 atoms, spin-polarised, 5 steps) on 16 vCPUs (AMD EPYC), summing to 2.1 min.", "r²SCAN single point, 5 runs: from 14 s (22 atoms, 540 k-points) to 3.6 min (65 atoms, 180 k-points, spin-polarised) on 16 vCPUs (AMD EPYC), summing to 7.2 min.", "r²SCAN single point (22 atoms, 81 k-points): 12 s on 4 vCPUs (AMD EPYC).", "Together these used 2.7 vCPU-hours.", "Its runs, timed or not, include those on the perfect crystal, but not any shared ones behind its element's energy."]}}